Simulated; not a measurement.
{"formula": "K3NbO(AsO4)2", "space_group": "Pnma", "property": "Bader charges", "method": {"name": "r²SCAN, with Bader's analysis of the density", "program": "our DFT code", "known_error": "In our tests on over 100 crystals, our DFT code's and VASP's mean charges of an element differed by 0.01 e in the median, and by about 0.3 e at most, in perchlorates, where our DFT code's match a calculation with all the electrons."}, "notes": ["Sites are numbered by element in the order of the structure's list, and are given only where an element's atoms differ by 0.05 e or more.", "A Bader charge is not an oxidation state: in a salt it's usually smaller, and in an alloy it also counts how the atoms share the space.", "Our own script averages the atoms' charges, and gives any maximum of the density on a bond between two like atoms of a non-metal or metalloid to those atoms.", "The remaining notes are on the crystal's structure and ground state.", "In a wide-gap oxide of Ti, V, Nb, Ta, Mo or W, the gap in r²SCAN is typically 0 to 15% below the measured edge of absorption, by our tests."], "structure": {"cell": {"a": 22.443, "b": 5.442, "c": 7.888}, "sites": [["K", "4c", 0.0325, 0.25, 0.1189], ["K", "4c", 0.2034, 0.25, 0.5216], ["K", "4c", 0.4018, 0.25, 0.8454], ["Nb", "4c", 0.355, 0.25, 0.3137], ["As", "4c", 0.0608, 0.25, 0.6383], ["As", "4c", 0.2085, 0.25, 0.0467], ["O", "4c", 0.011, 0.25, 0.7923], ["O", "4c", 0.039, 0.25, 0.4394], ["O", "4c", 0.1587, 0.25, 0.2015], ["O", "4c", 0.281, 0.25, 0.1008], ["O", "4c", 0.4079, 0.25, 0.4745], ["O", "8d", 0.1101, 0.005, 0.6612], ["O", "8d", 0.2007, 0.0043, 0.9127]], "relaxed_in": "r²SCAN", "starting_structure": "a measured one from the Crystallography Open Database"}, "values": {"mean_charges_e": {"K": 0.88, "Nb": 2.87, "As": 2.81, "O": -1.24}, "charges_of_unlike_sites_e": {"O1": -1.24, "O2": -1.24, "O3": -1.24, "O4": -1.29, "O5": -1.03, "O6": -1.27, "O7": -1.27}, "mean_basin_volumes_Å3": {"K": 19.7, "Nb": 9.4, "As": 8.2, "O": 16.9}}, "ground_state": {"method": "r²SCAN", "program": "our DFT code", "energy_above_hull_meV_per_atom": 0, "magnetic_order": "none"}, "run_times": {"this_property": ["Our DFT code, r²SCAN single point with Bader charges (60 atoms, 48 k-points): 50 s on 16 vCPUs (AMD EPYC)."]}}